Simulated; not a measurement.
{"formula": "Ti2Ta3Mo4", "space_group": "P-3m1", "property": "plasma frequency and Fermi velocity", "method": {"name": "r²SCAN", "program": "The DFT code and BoltzTraP2 26.3.1", "known_error": "In our tests on 28 metals, its plasma frequencies missed the measured ones by 13% in the median and were mostly too high, most of all in the magnets Fe and FeSn, at 1.7 and 2.6 times the measured."}, "notes": ["BoltzTraP2 interpolated the bands from 3074 irreducible k-points. The sums over the Fermi surface are at 300 K, without spin–orbit coupling. The plasma frequency is Drude's, unscreened. All electrons are taken to have one mean free path λ, which isn't calculated. Correlations that make electrons heavier are left out."], "structure": {"cell": {"a": 4.568, "c": 8.208}, "sites": [["Ti", "2d", "1/3", "2/3", 0.2161], ["Ta", "1a", 0, 0, 0], ["Ta", "2d", "1/3", "2/3", 0.5702], ["Mo", "2c", 0, 0, 0.3392], ["Mo", "2d", "1/3", "2/3", 0.891]], "relaxed_in": "r²SCAN", "starting_structure": "a calculated one from the Alexandria database"}, "values": {"plasma_frequency_eV": 5.05, "rms_fermi_velocity_1e5_m_per_s": 3.83, "resistivity_times_mean_free_path_1e-16_ohm_m2": 8.22, "lowest_plasma_frequency_eV": 5.0, "highest_plasma_frequency_eV": 5.16, "resistivity_times_mean_free_path_along_best_axis_1e-16_ohm_m2": 8.15, "resistivity_times_mean_free_path_along_worst_axis_1e-16_ohm_m2": 8.35}, "ground_state": {"method": "r²SCAN", "program": "dft", "energy_above_hull_meV_per_atom": 46, "magnetic_order": "none"}, "notes_on_the_results": {"notes": ["The plasma frequency is 5.00 eV in the ab plane and 5.16 along c, with a root mean square of 5.05. On their own k-mesh, these sums have 1.09 states per eV and atom at the Fermi level.", "The resistivity times λ is 8.15 × 10⁻¹⁶ Ω m² in the ab plane and 8.35 along c, with a harmonic mean of 8.22."]}, "run_times": {"this_property": ["r²SCAN single point with band energies (9 atoms, 375 k-points, bands at 69 k-points): 13 s on 4 vCPUs (AMD EPYC).", "r²SCAN single point with band energies, 10 runs (9 atoms, 375 k-points): from 11 s (bands at 192 k-points) to 21 s (bands at 1,024 k-points) on 16 vCPUs (AMD EPYC), summing to 2.7 min.", "BoltzTraP2, band interpolation and Boltzmann transport, 5 runs (9 atoms, 9 bands): from 7 s (69 irreducible k-points) to 96 s (3,074 irreducible k-points) on 4 vCPUs (AMD EPYC), summing to 2.3 min.", "Together these used 54 vCPU-minutes."]}}